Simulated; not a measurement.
{"formula": "Ba4SrFe5O15", "space_group": "P4/mmm", "property": "Bader charges", "method": {"name": "r²SCAN+U (U = 2.5 eV on Fe), with Bader's analysis of the density", "program": "our DFT code", "known_error": "In our tests on over 100 crystals, our DFT code's and VASP's mean charges of an element differed by 0.01 e in the median, and by about 0.3 e at most, in perchlorates, where our DFT code's match a calculation with all the electrons."}, "notes": ["A Bader charge is not an oxidation state: in a salt it's usually smaller, and in an alloy it also counts how the atoms share the space.", "Our own script averages the atoms' charges, and gives any maximum of the density on a bond between two like atoms of a non-metal or metalloid to those atoms.", "Electrons between the atoms, as in an electride, count as an atom's unless the density has a maximum there.", "The remaining notes are on the crystal's structure and ground state.", "r²SCAN+U can choose the wrong magnetic order, or give one to a crystal that really has none."], "caution": "The crystal's structure or ground state is in some doubt; see the notes after the results.", "values": {"mean_charges_e": {"Ba": 1.58, "Sr": 1.64, "Fe": 1.94, "O": -1.18}, "mean_basin_volumes_Å3": {"Ba": 19.8, "Sr": 15.2, "Fe": 7.1, "O": 11.8}}, "structure": {"cell": {"a": 3.94, "c": 19.703}, "sites": [["Ba", "2g", 0, 0, 0.1965], ["Ba", "2g", 0, 0, 0.3992], ["Sr", "1a", 0, 0, 0], ["Fe", "1d", 0.5, 0.5, 0.5], ["Fe", "2h", 0.5, 0.5, 0.0967], ["Fe", "2h", 0.5, 0.5, 0.2983], ["O", "1c", 0.5, 0.5, 0], ["O", "2e", 0, 0.5, 0.5], ["O", "2h", 0.5, 0.5, 0.1944], ["O", "2h", 0.5, 0.5, 0.4003], ["O", "4i", 0, 0.5, 0.094], ["O", "4i", 0, 0.5, 0.2975]], "relaxed_in": "r²SCAN+U (U = 2.5 eV on Fe)", "starting_structure": "a calculated one from the Materials Project"}, "ground_state": {"method": "r²SCAN+U", "program": "our DFT code", "energy_above_hull_meV_per_atom": 39, "magnetic_order": "ferromagnetic"}, "notes_on_the_results": {"notes": ["The remaining notes are on the crystal's structure and ground state.", "The Fe ions lie on a symmetry axis and, by a rough count from the net moment, may have their d level partly filled, and no run started from a Jahn–Teller distortion that alternates from ion to ion. So r²SCAN+U could have missed a gap that needs such a distortion, or an order of the orbitals or charges.", "The crystal comes out as a metal with its U, which suits insulators: a U favours moments, and an order of charges or orbitals that would open a gap can be missed."]}, "run_times": {"this_property": ["Our DFT code, r²SCAN+U single point with Bader charges (25 atoms, 324 k-points, spin-polarised): 67 s on 16 vCPUs (AMD EPYC)."]}}